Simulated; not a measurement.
{"material": "Hf0.5Zr0.5O2 with Al on 6.25% of the cation sites and compensating vacancies on 1.56% of the O sites, as a (111) film at -1% biaxial strain", "series": ["Hf0.5Zr0.5O2 with 2 Al on cation sites and 1 anion vacancy, in a cell of 32 formula units, as a (111) film: the strain changes", "Fluorite oxides with 2 Al on cation sites and 1 anion vacancy, in a cell of 32 formula units, as a (111) film at -1% strain: the host changes", "Hf0.5Zr0.5O2 with 2 X on cation sites and 1 anion vacancy, in a cell of 32 formula units, as a (111) film at -1% strain: the element X changes"], "method": "Plane-wave PAW DFT in our DFT code, with static nuclei, in a neutral periodic cell of 32 formula units, Hf15Zr15Al2O63. Structures were searched with the learned potential PET-MAD, which also proposed the steps, and relaxed on r²SCAN+rVV10's forces at the k-point (¼, ¼, ¼). Values in r²SCAN, PBEsol and LDA are each relaxed again in that functional, on its own lattice, and HSE06's are single points on the r²SCAN+rVV10 structures. Energies, gaps and charges are taken on four k-points that include Γ, after a search for lower electronic states, which also tries spin in the main method, and in the others if the gap is narrow. A gap is between the last filled and the first empty level there, a defect's included. The smooth cutoff is centred at 570 eV, or 510 eV in HSE06. The film is a bulk cell with no surfaces, whose plane is held at this strain from the same composition's stress-free polar phase (positive is tensile). It can stretch and shear out of that plane. The polar phase's long axis is a, its polar and spacer layers alternate along b, and its polar axis is c. Space groups are those of the pure oxides. The starting state was tested for a plateau by relaxing its atoms further, towards 0.001 eV/Å, and then its cell if they moved, and any fall of over 0.5 meV per formula unit was kept. The reversed states and any minimum on a route weren't tested so. The cations are in one fixed quasi-random arrangement. Coordinations are Hoppe's effective ones, with their weighted bond lengths. The dopants' and vacancies' sites aren't searched again in the reversed state, so it can differ in energy. Uniform reversal is a climbing elastic band on which the rows of anions along c are held in step, as is the ions' net shift along a and b. The atoms are otherwise free. A barrier is its top over the starting state. That top wasn't tested for a second unstable direction, so a lower way may lie beside it. The polarisation is half the charge that a reversal moves along c, by Berry phases. Those phases, and the images' and the reversed state's energies, are at (¼, ¼, ¼). The steepest slope is the field along c at which the band's own path would run downhill throughout. Nothing is relaxed in a field, so it only estimates the intrinsic coercive field. Real films switch by nuclei and moving walls, at lower fields. The free path holds no atoms, and its barrier depends on the cell's size. It was searched with PET-MAD, on which its way between the saddles rests. The other methods have only the saddle that is highest in the main one.", "known_errors": ["The checks against measurements give mean differences, for r²SCAN+rVV10 unless another method is named. Our marks were set beforehand. A value's is in brackets, and changes between compositions or stresses have to be within 50% of their size, with 80% going the right way.", "The polarisation by the tetragonal route, against spontaneous ones inferred from Y-doped HfO2 films: 12% off on 3 values (mark 20%). This met our marks.", "That polarisation, against √3 times the remanent one of (111) HfO2 films with Ce, Y or Zr: 2.1 times as large on 5 values (mark 20%); the changes are 46% off; 2 of 2 go the right way. This missed our marks. A remanent value counts only the part of a film that is polar and switches.", "The steepest slope of a uniform reversal's energy against its polarisation, on the route where it's least, against the coercive fields along c of (111) HfO2 films with Ce, Y or Zr: 7.7 times as large on 5 values (mark 50%). This missed our marks. Films switch by nuclei and moving walls.", "Barriers have no measured values. Other dopants weren't checked, nor the effects of vacancies or strain.", "VASP's r²SCAN+rVV10 differs by 4% on 22 barriers (of 74 meV per formula unit on average).", "In undoped crystals, on 24 barriers (of 106 meV per formula unit on average), the differences from the RPA are 5% for r²SCAN+rVV10, 7% for r²SCAN, 5% for PBEsol, 9% for LDA and 12% for HSE06.", "The free path is searched twice, the second time harder, and the lower sound one is kept. ", "Our DFT code warns that the Berry phases' mesh is coarse, but 2×2×4 k-points changed 15 polarisations by 0.3% at most.", "Another quasi-random arrangement of the dopants changed 48 uniform barriers by 11% on average, and 37 meV per formula unit at most."], "doubts": ["Some of these results are doubtful; see the notes after them."], "starting_state": {"r²SCAN+rVV10": {"a_b_c_A": [5.221, 5.012, 5.029], "angles_deg": [89.2, 89.3, 89.2], "volume_per_cation_site_A3": 32.89, "by_element": {"Al": {"coordination": 4.9, "bond_A": 1.889, "bader_charge_e": 2.59}, "Hf": {"coordination": 6.6, "bond_A": 2.12, "bader_charge_e": 2.73}, "Zr": {"coordination": 6.5, "bond_A": 2.13, "bader_charge_e": 2.69}, "O": {"coordination": 3.3, "bond_A": 2.107, "bader_charge_e": -1.37}}, "mean_anion_shifts_from_fluorite_A": {"tetragonal_along_a": 0.349, "polar_along_c": 0.234, "antipolar_along_c": 0.24}, "mean_stress_in_the_plane_GPa": -3.4}, "gap_eV": {"r²SCAN+rVV10": 4.11, "HSE06": 5.24}}, "uniform_reversal": {"by the tetragonal structure": {"motion": "The threefold oxygens go back through their fluorite sites, and the same layers end polar.", "barrier_meV_per_formula_unit": {"r²SCAN+rVV10": 42.1, "PBEsol": 38.0, "HSE06": 34.3}, "polarisation_uC_per_cm2": {"r²SCAN+rVV10": 43.2, "PBEsol": 44.5, "LDA": 47.3}, "steepest_slope_as_a_field_there_and_back_MV_per_cm": {"r²SCAN+rVV10": [13.1, 4.7], "PBEsol": [11.8, 4.6], "LDA": [13.4, 6.4]}, "reversed_state's_energy_meV_per_formula_unit": {"r²SCAN+rVV10": 36.4, "PBEsol": 31.8, "LDA": 36.2}, "r²SCAN+rVV10": {"tetragonal_minimum": "a distorted one, in which only 50% of the Hf and Zr that could have eight bonds keep them", "polarisation_normal_to_the_film_uC_per_cm2": 25.6, "anions'_mean_travel_against_the_cations_A": 0.459, "effective_charge_of_an_anion_over_that_travel_e": -1.96, "images": {"charge_switched_uC_per_cm2": [0.0, 7.4, 14.7, 24.5, 31.2, 41.0, 50.6, 54.4, 60.2, 66.6, 73.3, 79.9, 86.4], "energy_meV_per_formula_unit": [0.0, 5.7, 17.2, 25.1, 21.5, 12.2, 6.6, 14.3, 28.8, 39.3, 42.4, 39.5, 36.4], "largest_force_left_eV_per_A": 0.04}}, "top": {"r²SCAN+rVV10": {"a_b_c_A": [5.251, 5.03, 5.064], "angles_deg": [88.6, 88.6, 88.6], "volume_per_cation_site_A3": 33.4, "by_element": {"Al": {"coordination": 5.2, "bond_A": 1.919, "bader_charge_e": 2.6}, "Hf": {"coordination": 6.2, "bond_A": 2.113, "bader_charge_e": 2.73}, "Zr": {"coordination": 6.1, "bond_A": 2.116, "bader_charge_e": 2.68}, "O": {"coordination": 3.1, "bond_A": 2.101, "bader_charge_e": -1.37}}, "mean_anion_shifts_from_fluorite_A": {"tetragonal_along_a": 0.348, "polar_along_c": -0.153, "antipolar_along_c": -0.17}, "mean_stress_in_the_plane_GPa": -1.3}, "gap_eV": {"r²SCAN+rVV10": 3.99, "HSE06": 5.12}}}, "with the layers changing roles": {"motion": "The spacer layers turn polar as the polar ones turn into spacers. Halfway is the Pbcn structure, or the tetragonal one where the antipolar shift vanishes.", "barrier_meV_per_formula_unit": {"r²SCAN+rVV10": 33.0, "r²SCAN": 30.8, "PBEsol": 31.7, "LDA": 31.7, "HSE06": 28.3}, "polarisation_uC_per_cm2": {"r²SCAN+rVV10": 42.0, "r²SCAN": 39.5, "PBEsol": 43.3, "LDA": 45.6}, "steepest_slope_as_a_field_there_and_back_MV_per_cm": {"r²SCAN+rVV10": [7.2, 5.1], "r²SCAN": [7.4, 4.7], "PBEsol": [7.1, 5.3], "LDA": [6.4, 4.6]}, "reversed_state's_energy_meV_per_formula_unit": {"r²SCAN+rVV10": 18.0, "r²SCAN": 15.9, "PBEsol": 17.0, "LDA": 20.6}, "antipolar_shift_near_halfway_A": {"r²SCAN+rVV10": 0.04, "r²SCAN": 0.03, "PBEsol": 0.02, "LDA": 0.04}, "r²SCAN+rVV10": {"polarisation_normal_to_the_film_uC_per_cm2": 24.8, "anions'_mean_travel_against_the_cations_A": 0.447, "effective_charge_of_an_anion_over_that_travel_e": -1.96, "images": {"charge_switched_uC_per_cm2": [0.0, 8.5, 15.1, 20.1, 27.9, 39.6, 50.5, 61.3, 63.0, 67.0, 72.2, 77.5, 84.0], "energy_meV_per_formula_unit": [0.0, 5.6, 14.4, 21.4, 25.5, 24.6, 29.6, 33.1, 33.2, 31.7, 27.6, 22.1, 18.0], "largest_force_left_eV_per_A": 0.08}}, "top": {"r²SCAN+rVV10": {"a_b_c_A": [5.25, 5.03, 5.055], "angles_deg": [88.7, 88.7, 88.6], "volume_per_cation_site_A3": 33.34, "by_element": {"Al": {"coordination": 4.7, "bond_A": 1.881, "bader_charge_e": 2.59}, "Hf": {"coordination": 6.2, "bond_A": 2.114, "bader_charge_e": 2.73}, "Zr": {"coordination": 6.2, "bond_A": 2.126, "bader_charge_e": 2.69}, "O": {"coordination": 3.1, "bond_A": 2.102, "bader_charge_e": -1.37}}, "mean_anion_shifts_from_fluorite_A": {"tetragonal_along_a": 0.326, "polar_along_c": -0.096, "antipolar_along_c": 0.108}, "mean_stress_in_the_plane_GPa": -0.3}, "gap_eV": {"r²SCAN+rVV10": 4.05, "HSE06": 5.18}}}, "across the cation planes": {"motion": "The threefold oxygens go on through a plane of cations, by the Pbcm structure. That moves charge the opposite way to the other two routes.", "barrier_meV_per_formula_unit": {"r²SCAN+rVV10": 135.3, "r²SCAN": 148.8, "PBEsol": 134.3, "LDA": 130.0, "HSE06": 163.5}, "polarisation_uC_per_cm2": {"r²SCAN+rVV10": 72.2, "r²SCAN": 73.7, "PBEsol": 71.3, "LDA": 71.2}, "steepest_slope_as_a_field_there_and_back_MV_per_cm": {"r²SCAN+rVV10": [17.4, 14.8], "r²SCAN": [18.3, 15.5], "PBEsol": [17.5, 15.1], "LDA": [18.2, 15.8]}, "reversed_state's_energy_meV_per_formula_unit": {"r²SCAN+rVV10": 11.1, "r²SCAN": 11.5, "PBEsol": 8.8, "LDA": 9.4}, "r²SCAN+rVV10": {"polarisation_normal_to_the_film_uC_per_cm2": 42.7, "anions'_mean_travel_against_the_cations_A": 0.746, "effective_charge_of_an_anion_over_that_travel_e": -2.02, "images": {"charge_switched_uC_per_cm2": [0.0, 7.6, 17.0, 31.6, 51.6, 77.9, 94.9, 111.0, 125.3, 136.7, 144.4], "energy_meV_per_formula_unit": [0.0, 6.8, 31.9, 79.4, 115.8, 135.2, 123.6, 92.8, 52.3, 20.5, 11.1], "largest_force_left_eV_per_A": 0.04}}, "top": {"r²SCAN+rVV10": {"a_b_c_A": [5.222, 4.949, 4.997], "angles_deg": [90.3, 89.7, 89.8], "volume_per_cation_site_A3": 32.28, "by_element": {"Al": {"coordination": 5.1, "bond_A": 1.917, "bader_charge_e": 2.59}, "Hf": {"bond_A": 2.116, "bader_charge_e": 2.71}, "Zr": {"coordination": 6.2, "bond_A": 2.126, "bader_charge_e": 2.67}, "O": {"coordination": 3.1, "bond_A": 2.093, "bader_charge_e": -1.36}}, "mean_anion_shifts_from_fluorite_A": {"tetragonal_along_a": 0.365, "polar_along_c": 0.633, "antipolar_along_c": 0.633}, "mean_stress_in_the_plane_GPa": -1.2}, "gap_eV": {"r²SCAN+rVV10": 3.75, "HSE06": 4.89}}}}, "easiest_uniform_route": {"r²SCAN+rVV10": "with the layers changing roles", "PBEsol": "with the layers changing roles", "LDA": "with the layers changing roles", "HSE06": "with the layers changing roles"}, "lowest_free_path_found": {"search": "PET-MAD relaxed 14 paths, towards 3 reversed states. The one that was kept, by its r²SCAN+rVV10 top, began as the route with the layers changing roles, taken as a moving front. It has 3 high summits in PET-MAD, of which r²SCAN+rVV10 refined 1.", "barrier_meV_per_formula_unit": {"r²SCAN+rVV10": 21.9, "r²SCAN": 18.3, "PBEsol": 20.6, "LDA": 23.4, "HSE06": 15.6}, "r²SCAN+rVV10": {"barrier_eV_per_cell": 0.7, "barrier_over_the_lowest_uniform_one": 0.66, "rows_of_oxygen_at_the_top": {"under a fifth of the way": 0, "on their way": 6, "over four fifths of the way": 10}}, "top": {"r²SCAN+rVV10": {"a_b_c_A": [5.264, 5.025, 5.064], "angles_deg": [88.7, 88.5, 88.5], "volume_per_cation_site_A3": 33.46, "by_element": {"Al": {"coordination": 4.6, "bond_A": 1.87, "bader_charge_e": 2.59}, "Hf": {"bond_A": 2.117, "bader_charge_e": 2.73}, "Zr": {"coordination": 6.2, "bond_A": 2.127, "bader_charge_e": 2.68}, "O": {"coordination": 3.1, "bond_A": 2.104, "bader_charge_e": -1.37}}, "mean_anion_shifts_from_fluorite_A": {"tetragonal_along_a": 0.346, "polar_along_c": -0.136, "antipolar_along_c": 0.153}, "mean_stress_in_the_plane_GPa": -0.1}, "gap_eV": {"r²SCAN+rVV10": 4.02, "HSE06": 5.14}}}, "changes": {"from": "Hf0.5Zr0.5O2 with Al on 6.25% of the cation sites and compensating vacancies on 1.56% of the O sites, as a (111) film at 0% biaxial strain", "the barrier to uniform reversal by the tetragonal structure, in meV per formula unit": {"r²SCAN+rVV10": -7.1, "PBEsol": -9.9, "HSE06": -9.1, "methods_agree_on_the_sign": "yes among these, but there is no value in r²SCAN"}, "the barrier to uniform reversal with the layers changing roles, in meV per formula unit": "Not compared, as the two cases' bands pass by different structures halfway.", "the barrier to uniform reversal across the cation planes, in meV per formula unit": {"r²SCAN+rVV10": -9.5, "r²SCAN": -8.8, "PBEsol": -8.9, "LDA": -9.6, "HSE06": -8.9, "methods_agree_on_the_sign": "yes"}, "the barrier on the lowest free path found, in meV per formula unit": {"methods_agree_on_the_sign": "too close to tell among these, but there is no value in r²SCAN and LDA", "note": "In the other case the free path's top may not be its true saddle. Its record lists a further doubt on this."}, "the polarisation that reverses by the tetragonal structure, in μC/cm²": {"r²SCAN+rVV10": 0.4, "PBEsol": 0.2, "LDA": 0.3, "methods_agree_on_the_sign": "too close to tell among these, but there is no value in r²SCAN"}, "the polarisation that reverses across the cation planes, in μC/cm²": {"r²SCAN+rVV10": -0.6, "r²SCAN": -0.6, "PBEsol": -0.2, "LDA": 0.1, "methods_agree_on_the_sign": "too close to tell"}}, "r²SCAN+rVV10_structure_at_the_top_with_the_layers_changing_roles": {"cell_A": [[10.498, 0.122, 0.105], [0.123, 10.06, 0.105], [0.123, 0.122, 10.108]], "fractional_positions": {"Al": "0.9852 0.9878 0.0096; 0.2239 0.5150 0.2788", "Hf": "0.0064 0.9884 0.5192; 0.9946 0.2306 0.7668; 0.0121 0.4889 0.5142; 0.9991 0.7545 0.2544; 0.2610 0.2676 0.5280; 0.2603 0.7498 0.5150; 0.4962 0.2581 0.2798; 0.4875 0.2601 0.7848; 0.5128 0.4979 0.0318; 0.5113 0.4950 0.5257; 0.4894 0.7482 0.2721; 0.7370 0.9941 0.7710; 0.7626 0.2474 0.0231; 0.7611 0.2479 0.5231; 0.7594 0.7542 0.0237", "Zr": "0.9983 0.2381 0.2549; 0.0031 0.4938 0.0139; 0.9803 0.7426 0.7564; 0.2484 0.0129 0.2785; 0.2570 0.0228 0.7648; 0.2621 0.2808 0.0457; 0.2405 0.5070 0.7731; 0.2586 0.7543 0.0311; 0.5025 0.9973 0.0284; 0.5027 0.9982 0.5221; 0.4856 0.7540 0.7740; 0.7454 0.9955 0.2728; 0.7527 0.4956 0.2722; 0.7426 0.4892 0.7704; 0.7539 0.7481 0.5169", "O": "0.1626 0.1418 0.1510; 0.0917 0.1173 0.3896; 0.1522 0.1301 0.6358; 0.0821 0.0728 0.8799; 0.1023 0.3853 0.1534; 0.1691 0.3874 0.4007; 0.1035 0.3711 0.6532; 0.1500 0.3770 0.9033; 0.1667 0.6245 0.1428; 0.0844 0.6148 0.3718; 0.1535 0.6181 0.6237; 0.0907 0.6361 0.8849; 0.0950 0.8761 0.0997; 0.1486 0.8677 0.3860; 0.1034 0.8738 0.6585; 0.4120 0.1482 0.1361; 0.3447 0.1304 0.3960; 0.4045 0.1332 0.6468; 0.3297 0.1578 0.8876; 0.3519 0.4091 0.1704; 0.4153 0.3636 0.4216; 0.3548 0.3851 0.6576; 0.3987 0.3949 0.9086; 0.4209 0.6581 0.1100; 0.3335 0.6269 0.3681; 0.4078 0.6388 0.6247; 0.3287 0.6517 0.8711; 0.3494 0.8930 0.1463; 0.3987 0.8758 0.3952; 0.3483 0.8854 0.6379; 0.3808 0.8936 0.8932; 0.6626 0.1050 0.1207; 0.5922 0.1138 0.3769; 0.6600 0.1061 0.6218; 0.5797 0.1044 0.8726; 0.6086 0.3624 0.1508; 0.6574 0.3701 0.4005; 0.6041 0.3621 0.6512; 0.6464 0.3602 0.9005; 0.6661 0.6047 0.1197; 0.5896 0.6109 0.3746; 0.6605 0.6049 0.6217; 0.5803 0.6032 0.8686; 0.6022 0.8628 0.1468; 0.6455 0.8685 0.3962; 0.5989 0.8654 0.6469; 0.6416 0.8612 0.8966; 0.9178 0.1209 0.1122; 0.8413 0.1363 0.3712; 0.9081 0.1237 0.6268; 0.8302 0.1366 0.8673; 0.8569 0.3713 0.1441; 0.9088 0.3770 0.3930; 0.8553 0.3677 0.6473; 0.9031 0.3714 0.8946; 0.9125 0.6337 0.1235; 0.8389 0.6421 0.3664; 0.9044 0.6242 0.6217; 0.8352 0.6302 0.8754; 0.8505 0.8740 0.1474; 0.9030 0.8805 0.3926; 0.8478 0.8730 0.6434; 0.9004 0.8789 0.8978"}}, "notes_on_the_results": {"doubts": ["In r²SCAN, the reversed state of the route by the tetragonal structure relaxed to a structure nearer to the tetragonal phase. It ended 0.25 Å rms from the pure tetragonal phase, with 0 atoms over 0.7 Å from its sites, and 18% of the way to the antipolar phase."]}, "run_times": ["tighter r²SCAN+rVV10 relaxations of the phases in our DFT code, 6 runs (95 atoms): 61 to 231 s each on 8 vCPUs (AMD EPYC, Intel Xeon).", "one route's r²SCAN+rVV10 relaxations and elastic bands in our DFT code, with starts and steps from PET-MAD, 4 runs (95 atoms): 995 to 2,929 s each on 8 vCPUs (AMD EPYC, Intel Xeon).", "a search for paths with PET-MAD, and its r²SCAN+rVV10 saddles in our DFT code, 2 runs (95 atoms): 1,389 to 1,608 s each on 16 vCPUs (Intel Xeon).", "r²SCAN+rVV10 single points in our DFT code, with a search for lower electronic states and Bader charges (95 atoms): 1,743 s on 8 vCPUs (AMD EPYC).", "the phases, bands and saddle relaxed again in r²SCAN, in our DFT code, with steps from PET-MAD (95 atoms): 4,010 s on 8 vCPUs (Intel Xeon).", "tighter r²SCAN relaxations of the phases in our DFT code (95 atoms): 733 s on 8 vCPUs (Intel Xeon).", "r²SCAN single points in our DFT code, with a search for lower electronic states (95 atoms): 762 s on 8 vCPUs (AMD EPYC).", "the phases, bands and saddle relaxed again in PBEsol, in our DFT code, with steps from PET-MAD (95 atoms): 3,155 s on 8 vCPUs (Intel Xeon).", "tighter PBEsol relaxations of the phases in our DFT code (95 atoms): 268 s on 8 vCPUs (AMD EPYC).", "PBEsol single points in our DFT code, with a search for lower electronic states (95 atoms): 316 s on 8 vCPUs (Intel Xeon).", "the phases, bands and saddle relaxed again in LDA, in our DFT code, with steps from PET-MAD (95 atoms): 3,665 s on 8 vCPUs (Intel Xeon).", "tighter LDA relaxations of the phases in our DFT code (95 atoms): 423 s on 8 vCPUs (Intel Xeon).", "LDA single points in our DFT code, with a search for lower electronic states (95 atoms): 755 s on 8 vCPUs (Intel Xeon).", "HSE06 single points in our DFT code, with a search for lower electronic states, 3 runs (95 atoms): 13 to 71 s each on one H100.", "r²SCAN+rVV10 single points in our DFT code, with a search for lower electronic states and Berry phases (95 atoms): 7,761 s on 8 vCPUs (Intel Xeon).", "r²SCAN single points in our DFT code, with a search for lower electronic states and Berry phases (95 atoms): 918 s on 8 vCPUs (AMD EPYC).", "PBEsol single points in our DFT code, with a search for lower electronic states and Berry phases (95 atoms): 1,617 s on 8 vCPUs (Intel Xeon).", "LDA single points in our DFT code, with a search for lower electronic states and Berry phases (95 atoms): 1,751 s on 8 vCPUs (Intel Xeon)."]}